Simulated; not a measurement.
{"property": "capture of carriers at a defect's level", "host": "α-quartz SiO₂", "formula": "SiO2", "space_group": "P3_221", "defect": "Al on a site of Si next to F on a site of O", "symbol": "Al_Si–F_O", "level": "(-1/-2)", "series": ["Capture at the levels of Al_Si–F_O in α-quartz SiO₂", "Capture at the (-1/-2) level of Al_Si in α-quartz SiO₂, alone and with a neighbouring defect", "Capture at the (-1/-2) level of F_O in α-quartz SiO₂, alone and with a neighbouring defect"], "method": "Every value is calculated by DFT, and not measured, in our plane-wave PAW DFT code. Each is under its method's name: the screened hybrid HSE06; DD-r²SCAN, which is r²SCAN with a share of 1/ε∞ = 0.417 of unscreened exact exchange; the middle-range hybrid HISS; or plain r²SCAN, whose gap is too narrow. The cell has 144 sites, on r²SCAN's lattice, with one mean-value k-point and smooth cutoffs centred on 510 eV (HSE06 and HISS) and 570 eV (DD-r²SCAN and r²SCAN). Each charge's start came from a search of many sites, shapes and spins in r²SCAN and HSE06, on an earlier build. HSE06 relaxed those starts. To find two states that a downhill path joins, one charge's structure is then given the other charge and relaxed. Each method relaxed both states at those spins, and followed each along the line through the minima, with closed shells kept unpolarised. Lower electronic states were searched for at both minima's structures, and not at the other points. The points take a looser SCF tolerance than the default, which moved a test's energy by under 0.2 meV. Where the carrier leaves its orbital on the defect, the difference of the two curves is extended as a straight line. Levels have Kumagai and Oba's correction (Phys. Rev. B 89, 195205), and count from that method's own band edges. The ions beyond the cell are added, as a second vibration that a point charge displaces, to the relaxation energies, Huang–Rhys factors, light, barriers and cross-sections. Cross-sections follow Alkauskas, Yan and Van de Walle (Phys. Rev. B 90, 075202), on each method's anharmonic curves. All take HSE06's electron–phonon coupling with the bands within 26 meV of the edge, uncorrected for the cell's charge, and a point charge's Sommerfeld factor at HSE06's harmonic mean mass. That analysis is by our own code. There is no spin–orbit coupling, dispersion term, vibrational entropy or narrowing of the gap by vibrations.", "lab_check": {"result": "This kind missed most of the marks that were set before it was compared with measurements. Only its levels passed. The figures are HSE06's, mostly for Si, Ge and GaN, and no gate oxide or silicon nitride was checked.", "levels": "Passed in HSE06 and DD-r²SCAN, and missed in the other two. 55 of 57 were found, and missed by 0.13 eV on average (10% of the gap), and by up to 0.67. DD-r²SCAN's missed by 0.13, HISS's by 0.18 and r²SCAN's by 0.28. Differences within a host missed by 0.14 eV, which is 90% of their mean size, though those over 0.2 eV had the right sign in 93% of pairs. The only three in oxides (Ga₂O₃ and ZnO) were all about 0.4 eV too shallow (34 to 71% of their depth). HSE06's gaps of GaN and AlN are 8% too narrow, and the other hybrids' 5 to 16% too wide. Oxides' gaps may be further off.", "relaxation_energies": "Missed. 20 were too large by 0.17 eV on average (53% of the measured mean), as an offset and not a factor, and the other hybrids' were larger still. In GaN about 0.07 eV of that comes from how the measured ones are defined. Changes within a host were good to 28%, and those over 0.1 eV had the right sign in 96% of pairs. Ten phonon energies were 37% too low, largely as they leave out the ions beyond the cell.", "light": "Missed. All 16 energies were too low, by 0.45 eV on average (17%; DD-r²SCAN's missed by 12% and HISS's by 11%) and by up to 1.3 in ZnO, though changes over 0.2 eV within a host all had the right sign. Ten widths in GaN were within 11% on average, but their order was unreliable.", "cross_sections": "Missed badly. 30 of 44 got a value. The 16 that release under three times their relaxation energy were off by a median factor of 10, and by up to 10⁵. The other 14 were off by a median factor of about 6,000, and by up to 10¹⁰ or more, nearly all too low, as were all 7 at attractive centres.", "barriers": "Missed. The cross-sections' own had a value for only 11, which missed by 0.02 eV on average, or as much as their size. Of the 16 classical barriers on the curves, 8 were under 0.1 eV, and the rest were 0.12 to 2.3 eV. So a high barrier or a small cross-section here doesn't show that the real capture is slow."}, "known_error": "A random sample, of 69 levels of 25 defects, was repeated in HSE06 in a cell about twice as large, at one k-point. In gaps over 2 eV the levels moved by 0.3% of the gap on average, the relaxation energies by 1.5% of their mean and the barriers by 5% of theirs. In narrower gaps those were 1.3%, 7% and 27%, the last mostly in a few cases. Cross-sections typically moved under twofold, but at worst by over 10⁵ (in Ge). By the later, fuller set of those repeats, about one in nine distances between the minima, and one in seven Huang–Rhys factors, moved by 10% or more. Searching 26 crossings in all coordinates changed their barriers by about 20% of their mean, and lowered 5 by over 0.1 eV. In a small cell, VASP's HSE06 repeated 172 sums of the two relaxation energies to 0.3% of their mean in the wider gaps, and to 0.5% in the narrower. In one more it ended in another electronic state, and was 55% higher. A barrier that rests on an extended curve is rough. Searching 61 defects again, with three times the random moves, found a lower state at 7 of their 183 stable charges (4%).", "definitions": "Q is the mass-weighted distance along the straight line from the higher charge's minimum (x = 0) to the lower's (x = 1). A charge's relaxation energy is its energy at the other's structure above its own minimum. Its phonon energy is from the cell's curvature along Q about that minimum, and its Huang–Rhys factor counts the phonons in its relaxation. A barrier on the curves is the least classical energy at which the two states meet, with the carrier at its band's edge. Tunnelling or a crossing off the line can make a real activation energy far lower, and a repulsive centre's field adds to it. Marcus's is (released − λ)²/4λ, for the mean relaxation energy λ, where the two are within twofold. A capture is inverted if it releases more than the final charge's relaxation energy. Light's energies are vertical ones, between the level and that band's edge. They're given where they lie in the gap and both charges keep the carrier on the defect, and don't show that it glows. A width is at half height, for a Gaussian. It takes one vibration along the line for all those in the cell, and so is narrower than they would give wherever soft and stiff ones both take part. A cross-section is for direct capture by many phonons alone, into one final structure, and is the coefficient over √(3kT/m), with the density-of-states mass. It leaves out capture through excited or hydrogen-like states, other vibrations, Auger capture and light, so a real one can be far larger. The carrier is taken to be in its band, though many oxides trap holes by themselves. A host's atom between the sites, with an empty site beside it, has sometimes just swung aside by about 1 Å, with its bonds whole. A small v is a vacancy.", "notes_with_values_in_HSE06_unless_they_name_another_method": ["Some of these results are doubtful; see the notes after them."], "band_gap_eV": {"HSE06": 7.82, "DD-r²SCAN": 10.58, "HISS": 8.97, "r²SCAN": 6.61}, "level_above_valence_band_eV": {"HSE06": 6.07, "DD-r²SCAN": 7.98, "HISS": 6.88, "r²SCAN": 5.28}, "distance_between_the_minima_u½Å": {"HSE06": 7.17, "DD-r²SCAN": 7.73, "HISS": 7.46, "r²SCAN": 7.04}, "longest_move_of_an_atom_Å": {"HSE06": 1.13, "DD-r²SCAN": 1.21, "HISS": 1.15, "r²SCAN": 1.08}, "part_of_each_relaxation_energy_from_ions_beyond_the_cell_eV": 0.33, "states": [{"charge": -1, "net_spin_μB": 1, "structure_in_HSE06": "One F lies 0.74 Å from a 2-fold site of O, with 1 Al at 1.76 Å, 1 Si at 2.08 Å and 2 O at 2.63 to 2.68 Å. One Al lies on a 4-fold site of Si, with 3 O at 1.72 to 1.73 Å and 1 F at 1.76 Å. Those two atoms are 1.76 Å apart.", "relaxation_energy_eV": {"HSE06": 3.09, "DD-r²SCAN": 3.41, "HISS": 3.28, "r²SCAN": 2.97}, "phonon_energy_meV": {"HSE06": 25, "DD-r²SCAN": 25, "HISS": 25, "r²SCAN": 25}, "Huang_Rhys_factor": {"HSE06": 110.0, "DD-r²SCAN": 130.0, "HISS": 120.0, "r²SCAN": 110.0}}, {"charge": -2, "net_spin_μB": 0, "structure_in_HSE06": "One F lies between the sites, with 1 Si at 1.75 Å. One Al lies 0.34 Å from a 4-fold site of Si, with 3 O at 1.75 to 1.77 Å and 1 Si at 2.49 Å. A 2-fold site of O is empty, 1.73 Å from the F and 1.28 Å from the Al. Those two atoms are 2.32 Å apart.", "relaxation_energy_eV": {"HSE06": 2.54, "DD-r²SCAN": 2.79, "HISS": 2.78, "r²SCAN": 2.32}, "phonon_energy_meV": {"HSE06": 49, "DD-r²SCAN": 51, "HISS": 48, "r²SCAN": 46}, "Huang_Rhys_factor": {"HSE06": 48.0, "DD-r²SCAN": 51.0, "HISS": 54.0, "r²SCAN": 46.0}}], "electron_capture": {"reaction": "Al_Si–F_O(-1) + e⁻ → Al_Si–F_O(-2)", "centre": "repulsive", "energy_released_eV": {"HSE06": 1.76, "DD-r²SCAN": 2.6, "HISS": 2.09, "r²SCAN": 1.33}, "barrier_on_the_curves_eV": {"DD-r²SCAN": 0.01, "HISS": 0.09}, "Marcus's_barrier_eV": {"HSE06": 0.1, "DD-r²SCAN": 0.02, "HISS": 0.07, "r²SCAN": 0.16}, "absorbed_light_that_frees_the_carrier_eV": {"HSE06": 4.84, "DD-r²SCAN": 6.01, "HISS": 5.37, "r²SCAN": 4.29}, "doubts_on_the_cross_section": "A point charge overstates the repulsion of so heavy or weakly screened a carrier.", "direct_multiphonon_cross_section_at_300_K_cm²": {"HSE06": 9e-20, "DD-r²SCAN": 6.9e-18, "HISS": 4e-19, "r²SCAN": 2.6e-21}, "its_range_among_the_hybrids_in_decades": 1.9, "in_HSE06": {"coupling_eV_per_u½Å": 0.052, "coupling_taken_at": "Al_Si–F_O(-2)", "Sommerfeld_factor_at_300_K": 3.5e-05, "coefficient_at_300_K_cm³_per_s": 1.5e-12, "cross_section_cm²": {"150 K": 6.3e-22, "450 K": 9.4e-19}, "its_activation_energy_near_300_K_eV": 0.16}}, "hole_capture": {"reaction": "Al_Si–F_O(-2) + h⁺ → Al_Si–F_O(-1)", "centre": "attractive", "energy_released_eV": {"HSE06": 6.07, "DD-r²SCAN": 7.98, "HISS": 6.88, "r²SCAN": 5.28}, "barrier_on_the_curves_eV": {"HSE06": "not found, as too few points count", "DD-r²SCAN": "over 2.5", "HISS": "over 2.5", "r²SCAN": "not found, as too few points count"}, "Marcus's_barrier_eV": {"HSE06": 0.94, "DD-r²SCAN": 1.92, "HISS": 1.23, "r²SCAN": 0.66}, "emitted_light_eV": {"HSE06": 2.98, "DD-r²SCAN": 4.57, "HISS": 3.6, "r²SCAN": 2.31}, "its_width_at_0_K_eV": {"HSE06": 0.57, "DD-r²SCAN": 0.58, "HISS": 0.59, "r²SCAN": 0.57}, "doubts_on_the_cross_section": "An attractive centre often captures much faster through its hydrogen-like states.", "direct_multiphonon_cross_section_at_300_K_cm²": {"DD-r²SCAN": "under 1e-24", "HISS": "under 1e-24"}, "in_HSE06": {"coupling_eV_per_u½Å": 0.015, "coupling_taken_at": "Al_Si–F_O(-1)", "Sommerfeld_factor_at_300_K": 130.0}}, "agreement_between_methods": {"the_level_lies": {"in the gap's upper half": "HSE06, DD-r²SCAN, HISS and r²SCAN"}, "the_lower_barrier_on_the_curves_is": {"the electron's": "DD-r²SCAN and HISS"}, "the_electron's_capture_is": {"not inverted": "HSE06, DD-r²SCAN, HISS and r²SCAN"}, "the_hole's_capture_is": {"inverted": "HSE06, DD-r²SCAN, HISS and r²SCAN"}, "range_of_λ_among_the_hybrids_as_percent_of_its_mean": 9}, "atoms_in_HSE06": {"orbital_that_takes_the_carrier": "By Löwdin's projections at x = 0.5 and one k-point, which can make like atoms differ, it has 47% on Si1 (mostly p), 16% on Al1 (mostly p), 10% on F1 (mostly p) and 8% on O8 (mostly p), and 1% on the half of the atoms that is furthest from the defect.", "bonds_and_near_distances_that_change_most_Å_from_-1_to_-2": ["Si2–F1 3.063 → 1.746", "Si1–F1 2.081 → 2.733", "F1–Al1 1.760 → 2.323", "Si1–Al1 2.966 → 2.487", "Si2–O9 1.618 → 1.724", "O6–Si2 1.609 → 1.663"], "columns": "atom | place at x = 0, in Å from the defect's middle | move to x = 1, in Å | moments at x = 0 and 1, in μB | Bader charges likewise", "nearest_atoms": ["F1 | -0.70 -0.50 -0.18 | -0.56 -0.24 0.94 | 0.13 0.00 | -0.92 -0.91", "Al1 | 0.70 0.50 0.18 | -0.04 -0.20 -0.16 | 0.08 0.00 | 2.59 2.50", "O1 | -0.11 1.87 0.81 | -0.05 -0.15 -0.17 | 0.00 0.00 | -1.68 -1.67", "O2 | 1.68 -0.23 1.39 | -0.06 -0.03 -0.01 | 0.01 0.00 | -1.68 -1.68", "O3 | 1.71 1.07 -1.11 | 0.14 -0.02 0.05 | 0.03 0.00 | -1.69 -1.68", "Si1 | 0.07 -1.77 -1.63 | -0.07 0.23 0.11 | 0.50 0.00 | 2.60 1.84", "O4 | -1.05 -1.26 -2.73 | -0.05 0.10 0.00 | 0.03 0.00 | -1.68 -1.69", "O5 | -0.56 -3.11 -0.93 | -0.05 0.15 0.02 | 0.04 0.00 | -1.68 -1.68", "O6 | -3.13 -0.16 1.42 | -0.26 0.07 0.13 | 0.00 0.00 | -1.67 -1.67", "O7 | -1.12 -1.30 2.70 | -0.10 0.03 0.33 | 0.00 0.00 | -1.68 -1.67", "Si2 | -2.56 -1.54 2.02 | 0.14 0.15 -0.11 | 0.00 0.00 | 3.35 3.37", "O8 | 1.31 -2.34 -2.55 | -0.01 0.24 0.15 | 0.11 0.00 | -1.68 -1.68", "O9 | -3.57 -2.07 3.17 | 0.05 0.07 -0.09 | 0.00 0.00 | -1.68 -1.66"]}, "curves_in_HSE06": {"columns": "x | Q in u½Å | the cell's energy in eV above its own minimum, of Al_Si–F_O(-1) | of Al_Si–F_O(-2). Brackets mark a point that the curve leaves out, as one charge's electrons are changing their state there or before it, and a dash one that wasn't obtained.", "points": ["-0.80 | -5.74 | 2.624 | (5.686)", "-0.60 | -4.29 | 1.418 | (4.470)", "-0.39 | -2.82 | 0.602 | (3.551)", "-0.19 | -1.36 | 0.139 | 2.817", "0.00 | 0.00 | 0.000 | 2.210", "0.10 | 0.72 | 0.039 | 1.908", "0.20 | 1.43 | 0.156 | 1.621", "0.30 | 2.15 | 0.348 | 1.355", "0.40 | 2.87 | 0.605 | 1.112", "0.50 | 3.58 | 0.915 | 0.888", "0.60 | 4.30 | 1.258 | 0.674", "0.70 | 5.02 | 1.617 | 0.464", "0.80 | 5.73 | 1.977 | 0.260", "0.90 | 6.45 | 2.342 | 0.084", "1.00 | 7.17 | 2.756 | 0.000", "1.14 | 8.16 | 3.668 | 0.320", "1.18 | 8.48 | 4.130 | 0.630", "1.25 | 8.96 | 5.156 | 1.464", "1.31 | 9.37 | (6.487) | 2.681"]}, "host_crystal": {"primitive_cell_Å": ["4.9192 0.0000 0.0000", "-2.4596 4.2602 0.0000", "0.0000 0.0000 5.4160"], "supercell_matrix": [[-2, 1, 0], [-2, -3, 0], [2, 1, 2]], "nearest_image_Å": 13, "means_over_directions_in_r²SCAN": {"optical_permittivity": 2.4, "static_permittivity": 4.5, "mean_longitudinal_optical_phonon_meV": 124}, "masses_of_one_band_and_valley_in_HSE06": {"electron": {"density_of_states": 0.49, "harmonic_mean": 0.49}, "hole": {"density_of_states": 4.2, "harmonic_mean": 3.0}}}, "notes_on_the_results": {"notes_with_values_in_HSE06_unless_they_name_another_method": ["Al_Si–F_O(-1) is never the lowest charge (a negative U), by at least 0.66 eV: 0 and -2 are equal at 6.73 eV from the valence band's edge.", "In Al_Si–F_O(-2), F has left its site.", "In the search for starts this pair at -2 lay above its separated parts at every Fermi level, so there it isn't bound, and would last only while they can't move.", "In HSE06, DD-r²SCAN, HISS and r²SCAN an atom moves by over 0.6 Å, so one straight vibration describes the change only roughly.", "In HISS the bound on the hole's barrier holds only on this straight line. Two parabolas with the mean relaxation energy would cross at under half that height, so a bent path may be far lower.", "A level that involves a strongly relaxed state can depend on the cell. "]}, "run_times": ["HSE06 relaxation and search for lower electronic states in our DFT code, 3 runs (144 atoms): 17 to 26 s each on one H100.", "HSE06 in our DFT code: both charges' relaxations, the points of both curves, and the searches for lower electronic states (144 atoms): 187 s on one H100.", "HSE06 relaxation of the perfect supercell, and band edges in the primitive cell, in our DFT code (144 atoms): 15 s on one H200.", "HSE06 electron–phonon couplings with the band edges in our DFT code (144 atoms): 102 s on one H100.", "DD-r²SCAN in our DFT code: both charges' relaxations, the points of both curves, and the searches for lower electronic states (144 atoms): 310 s on one H100.", "DD-r²SCAN relaxation of the perfect supercell, and band edges in the primitive cell, in our DFT code (144 atoms): 16 s on one H200.", "HISS in our DFT code: both charges' relaxations, the points of both curves, and the searches for lower electronic states (144 atoms): 347 s on one H100.", "HISS relaxation of the perfect supercell, and band edges in the primitive cell, in our DFT code (144 atoms): 24 s on one H200.", "r²SCAN in our DFT code: both charges' relaxations, the points of both curves, and the searches for lower electronic states (144 atoms): 836 s on 32 vCPUs (Intel Xeon 6975P-C).", "r²SCAN relaxation of the perfect supercell, and band edges in the primitive cell, in our DFT code (144 atoms): 10 s on 32 vCPUs (AMD EPYC)."]}